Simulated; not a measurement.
{"material": "amorphous Sb₂₄Te₄₄Se₃₂", "nominal_atomic_percent": {"Sb": 24.0, "Se": 32.0, "Te": 44.0}, "how_its_cells_were_made": "A learned potential (a NEP) cooled 6 melts of about 100 atoms (starting temperature 1200 K) at 0.7 to 2.1 K/ps, under 0.3 GPa, and another, PET-MAD, annealed them. VASP, in r²SCAN+rVV10 without spin, then relaxed each glass's atoms and volume at 0 K. The melts were cooled under a load, which was chosen to bring six trial glasses near their measured densities. So fast a quench leaves more disorder than a real glass has, and the composition may really crystallise or unmix.", "cell": "Number 2 of 6. One cell's values scatter about the glass's.", "atoms_in_the_cell": {"Sb": 24, "Se": 32, "Te": 44}, "structure": {"method": "A learned potential's quench, last relaxed in r²SCAN+rVV10 by our DFT code.", "cubic_cell_side_angstrom": 14.976, "positions_angstrom": {"Sb": [[1.65, 4.36, 0.47], [6.58, 7.69, 2.2], [13.26, 8.06, 4.78], [1.68, 0.72, 4.81], [1.2, 3.62, 11.58], [6.16, 13.76, 10.97], [2.38, 7.23, 6.68], [13.19, 14.53, 10.36], [8.45, 10.92, 0.59], [1.26, 3.36, 7.74], [11.34, 1.12, 13.83], [2.18, 12.35, 6.1], [5.23, 12.76, 14.77], [8.4, 12.42, 7.93], [9.72, 6.92, 8.91], [1.85, 4.35, 4.16], [12.18, 11.62, 3.75], [6.54, 11.16, 4.18], [7.2, 1.25, 14.37], [13.42, 6.86, 10.51], [3.29, 0.69, 13.22], [2.21, 7.96, 2.52], [11.56, 3.46, 10.63], [8.98, 4.58, 13.95]], "Se": [[3.18, 2.72, 6.07], [9.14, 8.07, 6.56], [13.66, 0.28, 0.83], [13.82, 4.43, 9.57], [10.68, 3.19, 0.61], [13.59, 10.42, 10.96], [4.58, 14.77, 8.92], [12.3, 10.15, 5.94], [6.87, 3.7, 0.25], [3.9, 13.02, 12.35], [4.04, 8.86, 10.28], [9.69, 12.19, 4.83], [10.1, 14.5, 1.43], [9.29, 2.06, 12.44], [1.32, 14.55, 7.14], [3.21, 3.56, 13.36], [11.04, 5.76, 11.68], [13.15, 2.44, 12.53], [7.52, 12.88, 13.56], [11.64, 4.55, 4.08], [0.29, 6.09, 2.54], [4.85, 0.32, 0.58], [3.41, 3.36, 2.15], [10.4, 10.83, 8.48], [0.4, 8.19, 8.92], [12.13, 7.77, 8.47], [7.07, 12.77, 2.14], [0.32, 5.44, 6.43], [3.69, 6.15, 4.62], [14.3, 2.02, 4.65], [3.2, 6.53, 0.25], [4.81, 9.71, 2.8]], "Te": [[6.81, 10.88, 9.75], [12.65, 4.65, 1.55], [8.64, 9.33, 3.21], [0.93, 9.17, 5.06], [8.15, 3.06, 8.49], [5.91, 14.92, 6.76], [7.28, 6.42, 6.01], [2.91, 4.66, 9.59], [13.73, 12.15, 8.94], [13.14, 11.72, 13.11], [0.81, 1.62, 1.44], [9.2, 4.97, 3.63], [12.21, 14.06, 6.85], [11.98, 0.44, 2.94], [5.7, 7.07, 8.18], [4.72, 9.38, 6.41], [2.01, 7.69, 13.13], [0.34, 12.99, 3.82], [7.76, 2.92, 4.9], [6.86, 4.95, 9.99], [11.09, 12.21, 0.76], [1.59, 0.93, 10.65], [13.97, 5.28, 13.78], [7.22, 7.91, 12.67], [9.06, 14.61, 9.71], [14.4, 7.98, 14.27], [10.9, 13.38, 11.69], [5.87, 9.11, 14.82], [10.02, 8.75, 14.03], [4.24, 11.37, 8.27], [1.4, 10.24, 0.71], [1.55, 9.58, 10.71], [10.45, 4.4, 7.68], [4.38, 13.57, 4.69], [5.7, 1.59, 11.93], [9.43, 6.75, 0.94], [7.45, 0.62, 3.39], [9.48, 9.86, 10.65], [12.94, 1.69, 6.83], [0.01, 13.92, 12.41], [9.64, 14.74, 5.16], [4.7, 6.83, 11.75], [2.29, 12.55, 1.9], [12.49, 9.2, 2.3]]}}, "density": {"method": "The volume that VASP's r²SCAN+rVV10 gave after the learned potential's quench.", "known_error": "It was about 4% under the measured density in 32 chalcogenide glasses and films.", "g_per_cm3": 5.47}, "thermal_conductivity": {"method": "Calculated by the harmonic theory of Allen and Feldman, in r²SCAN+rVV10 without spin, by our plane-wave PAW DFT code. That relaxed the cell's atoms again at its volume, to 0.003 eV/Å, and found its force constants by perturbation theory, at 300 eV and Γ. They were interpolated to 4×4×4 wavevectors. The long-ranged forces of the Born charges are left out in this cell, where the filled and empty levels at that k-point, which may be a defect's, lie within 0.5 eV, and the levels there are smeared by 0.05 eV. A mode's diffusivity sums its couplings to the others by the heat flux, and we gave that sum's delta function a Gaussian's standard deviation of 0.29 meV, which is four spacings of the lower half of the modes. The modes have Bose–Einstein statistics, and the structure is frozen at every temperature. Anharmonicity, the long free paths of sound waves, any electrons' heat and a film's interfaces are left out.", "known_error": "It usually reads low, and it failed its check on changes. For about 35 chalcogenide glasses and films at room temperature, it gave a median of about 0.75 of the measured value, and 0.6 to 1.15 for eight in ten. Most bulk selenides read about 0.7, as did Ge₂Sb₂Te₅, the best-measured film, while one laboratory's films and two Te-rich glasses mostly read high. It followed the changes among bulk Ge–Ga–Se glasses, but among like tellurides it did worse than assuming none. Other temperatures are unchecked, and many such glasses soften or crystallise below 600 K.", "at_300_k_w_per_m_k": 0.153, "along_x_y_and_z_at_300_k_w_per_m_k": [0.158, 0.147, 0.153], "by_temperature_w_per_m_k": {"100 K": 0.141, "150 K": 0.148, "200 K": 0.151, "250 K": 0.152, "300 K": 0.153, "400 K": 0.153, "500 K": 0.154, "600 K": 0.154}}, "notes_on_the_results": {"remarks": ["1 of the 6 melts showed Bragg peaks at first, and ended amorphous only when cooled again, faster."]}, "run_times": ["r²SCAN+rVV10 relaxation, perturbation theory and Allen–Feldman sums in our DFT code (100 atoms): 2,936 s on 16 vCPUs (AMD EPYC)."]}